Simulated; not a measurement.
{"formula": "ScRuZn", "space_group": "I4mm", "property": "optical response and colour of a metal", "method": {"name": "r²SCAN", "program": "dft", "known_error": "In our tests on 21 metals, its reflectance near 633 nm missed the measured one by 4 percentage points in the median, but by 19 to 28 in copper, TiN and AuAl₂, and in an earlier test by 38 in VN."}, "notes": ["The spectrum is that of independent particles, without local fields or spin–orbit coupling. The free electrons' damping isn't calculated, but taken as 0.1 eV. The transitions between bands are smeared by 0.1 eV, and their lifetimes, which would smooth peaks and dips, are left out.", "A reflectance is a flat surface's at normal incidence, and the colour is that of its mirror reflection in daylight. They and ε are means over polarisations. The film is free-standing and has that mean ε, and the sunlight is AM1.5G. The sphere is far smaller than the wavelength, and a value for a range is a mean over photon energy. The dip is the lowest clear local minimum from 390 to 750 nm, and its place is only rough.", "The lowest plasmon is taken as the first energy at which ε₁ rises through zero with an ε₂ under 2, or under 5 if that zero is sharp. The strongest peak of energy loss can lie far higher. Over 8 eV ε₁ often grazes zero, so the plasmon can be many eV wide, and another zero could have counted. Its energy hasn't been tested against measurement."], "values": {"unscreened_plasma_energy_of_free_electrons_eV": 3.7, "least_unscreened_plasma_energy_over_polarisations_eV": 2.67, "polarisation_of_plasmon_and_onset": "along c", "lowest_plasmon_eV": 14.5, "interband_onset_eV": 0.47, "reflectance_percent": {"450 nm": 48, "550 nm": 45, "633 nm": 50, "650 nm": 51}, "permittivity_at_633_nm": {"ε1": 7.3, "ε2": 21}, "dip_in_reflectance": {"wavelength_nm": 510, "reflectance_percent": 41}, "interband_ε2": {"0.5 eV": 1.5, "0.75 eV": 4.7, "1 eV": 11, "1.25 eV": 22, "1.5 eV": 21, "2 eV": 20, "3 eV": 21, "5 eV": 9.4}, "colour_CIELAB": {"L*": 73, "a*": 7, "b*": -2, "C*": 7}, "sunlight_absorbed_by_an_opaque_piece_percent": 51, "daylight_through_a_10_nm_film_percent": 27, "width_of_hyperbolic_range_eV": 0.32, "absorption_of_a_small_sphere_in_water_um2_per_um3": {"400 to 700 nm": 9.5, "700 to 1350 nm": 4.2}, "mean_interband_ε2_from_800_to_2500_nm": 13}, "structure": {"cell": {"a": 3.277, "c": 8.855}, "sites": [["Sc", "2a", 0, 0, 0], ["Ru", "2a", 0, 0, 0.3343], ["Zn", "2a", 0, 0, 0.6905]], "relaxed_in": "r²SCAN", "starting_structure": "a calculated one from the Alexandria database"}, "ground_state": {"method": "r²SCAN", "program": "dft", "energy_above_hull_meV_per_atom": 65, "magnetic_order": "none"}, "notes_on_the_results": {"notes": ["The free electrons' plasma energy is 3.70 eV (2.7 across c and 5.2 along c). The plasmon is given for light polarised along c, where the crystal conducts best. That polarisation's ε₁ first rises through zero at 1.01 eV, but with an ε₂ of 9.6 that is too damped to count as a plasmon. The lowest zero that is sharp, or has little loss, is the plasmon at 14.50 eV.", "Up to 8 eV, the mean ε₂ of the transitions between bands has local peaks of 23 at 1.4 eV, 23 at 3.7 eV and 6.2 at 7.3 eV. For light polarised along c, the ε₂ of the transitions between bands first reaches 1 at 0.47 eV. A clear window, in which it stays under 1 just above the plasmon, is looked for only where the plasmon lies under 5 eV.", "At 633 nm, depending on the polarisation, it reflects 52% across c and 47% along c, a contrast of 5 points.", "Between 0.5 and 5 eV, a small sphere of it in water absorbs with its most prominent peak at 2.32 eV, where its cross-section for each volume is 12 μm² per μm³ and ε is 4.7 + 15i for the polarisation that absorbs most. By 5 eV that cross-section has risen further, to 55. The sphere's plasmon needs ε₁ near −3.5 and a small ε₂.", "From 0.54 eV to 0.86 eV the crystal is hyperbolic: ε₁ is negative for one polarisation and positive for another, and in both larger in size than ε₂. The loss matters least at 0.65 eV, where ε is 16 + 5.5i across c and −36 + 13i along c. Its lower end is set by the positive ε₁, and just beyond it ε is 5.7 + 6.4i across c. Its upper end is set by the negative ε₁, and just beyond it ε is −9.2 + 9.8i along c."]}, "run_times": {"this_property": ["r²SCAN single point with independent-particle optics (3 atoms, 1,200 k-points, 300-point k-mesh for the optics, 46 bands, k·p interpolation between the k-points): 33 s on 4 vCPUs (Intel Xeon)."]}}